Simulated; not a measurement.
{"formula": "Sr5Ca3MnFe7O24", "space_group": "Cm", "property": "Bader charges", "method": {"name": "r²SCAN+U (U = 1.7 eV on Mn and 2.5 eV on Fe), with Bader's analysis of the density", "program": "our DFT code", "known_error": "In our tests on over 100 crystals, our DFT code's and VASP's mean charges of an element differed by 0.01 e in the median, and by about 0.3 e at most, in perchlorates, where our DFT code's match a calculation with all the electrons."}, "notes": ["Sites are numbered by element in the order of the structure's list, and are given only where an element's atoms differ by 0.05 e or more.", "A Bader charge is not an oxidation state: in a salt it's usually smaller, and in an alloy it also counts how the atoms share the space.", "Our own script averages the atoms' charges, and gives any maximum of the density on a bond between two like atoms of a non-metal or metalloid to those atoms.", "Electrons between the atoms, as in an electride, count as an atom's unless the density has a maximum there.", "The remaining notes are on the crystal's structure and ground state.", "r²SCAN+U can choose the wrong magnetic order, or give one to a crystal that really has none."], "caution": "The crystal's structure or ground state is in some doubt; see the notes after the results.", "structure": {"cell": {"a": 10.855, "b": 10.783, "c": 7.614, "beta": 89.99}, "sites": [["Sr", "2a", 0.0009, 0, 0.0008], ["Sr", "2a", 0.0001, 0, 0.4994], ["Sr", "2a", 0.5, 0, 0], ["Sr", "4b", 0.2483, 0.2501, 0.0005], ["Ca", "2a", 0.4975, 0, 0.4983], ["Ca", "4b", 0.25, 0.2478, 0.4986], ["Mn", "2a", 0.2502, 0, 0.2529], ["Fe", "2a", 0.2502, 0, 0.7472], ["Fe", "2a", 0.7477, 0, 0.2527], ["Fe", "2a", 0.7482, 0, 0.7469], ["Fe", "4b", 0.4996, 0.2492, 0.2526], ["Fe", "4b", 0.4999, 0.2491, 0.7468], ["O", "2a", 0.2684, 0, 0.001], ["O", "2a", 0.2299, 0, 0.499], ["O", "2a", 0.7235, 0, 0.4984], ["O", "2a", 0.7671, 0, 0.0015], ["O", "4b", 0.1231, 0.3751, 0.7673], ["O", "4b", 0.1234, 0.1264, 0.7667], ["O", "4b", 0.1242, 0.3767, 0.2332], ["O", "4b", 0.1252, 0.1249, 0.2338], ["O", "4b", 0.3702, 0.3733, 0.2748], ["O", "4b", 0.3743, 0.1242, 0.2809], ["O", "4b", 0.372, 0.3716, 0.7241], ["O", "4b", 0.3764, 0.1258, 0.7194], ["O", "4b", 0.5264, 0.2485, 0.5025], ["O", "4b", 0.4813, 0.2489, 0.9969]], "relaxed_in": "r²SCAN+U (U = 1.7 eV on Mn and 2.5 eV on Fe)", "starting_structure": "a calculated one from the Materials Project"}, "values": {"mean_charges_e": {"Sr": 1.62, "Ca": 1.64, "Mn": 1.97, "Fe": 1.97, "O": -1.2}, "charges_of_unlike_sites_e": {"O1": -1.24, "O2": -1.2, "O3": -1.17, "O4": -1.2, "O5": -1.18, "O6": -1.2, "O7": -1.18, "O8": -1.22, "O9": -1.21, "O10": -1.22, "O11": -1.2, "O12": -1.2, "O13": -1.17, "O14": -1.21}, "mean_basin_volumes_Å3": {"Sr": 14.8, "Ca": 11.6, "Mn": 6.7, "Fe": 6.6, "O": 11.8}}, "ground_state": {"method": "r²SCAN+U", "program": "our DFT code", "energy_above_hull_meV_per_atom": 19, "magnetic_order": "ferromagnetic"}, "notes_on_the_results": {"notes": ["The remaining notes are on the crystal's structure and ground state.", "The crystal comes out as a metal with its U, which suits insulators: a U favours moments, and an order of charges or orbitals that would open a gap can be missed."]}, "run_times": {"this_property": ["Our DFT code, r²SCAN+U single point with Bader charges (40 atoms, 200 k-points, spin-polarised): 5.9 min on 16 vCPUs (AMD EPYC)."]}}